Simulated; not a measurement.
{"formula": "MnRh2O4", "space_group": "Fd-3m", "property": "orbital make-up of the electronic states", "method": {"name": "r²SCAN+U (U = 1.7 eV on Mn), with Löwdin's projections of the states", "program": "our DFT code", "known_error": "In our tests on eleven compounds of Cr to Ni, VASP's U, which acts on other orbitals than our DFT code's, gave the d states 1 to 9 points more of the valence edge, in one made the lowest empty state another band's, and moved the d states' centre up by up to 0.4 eV and the anion's p down by up to 0.6 in the five where those were compared, while another choice of orbitals often changes a share by 10 to 60% of itself."}, "notes": ["Our DFT code projects the states on free atoms' orbitals, made orthogonal by Löwdin's method, and our own script averages over energy, so counts and shares are approximate.", "A shell's centre is the mean energy of the middle 80% of its filled states, over all its element's atoms, and its marks are the means around their 10% and 90% points. Its count includes its share of the bonds, so a formally empty shell has one too.", "What a shell has below the lowest energy that is counted, as in the 2s bands of N, O and F, is left out, so its count can be short.", "Energies are from the valence-band top, and states are counted down to −12 eV. A shell may have gaps between its marks, so its centre is a mean and needn't be a level. Weight in a distant band can pull a mark far out, and the centre too.", "The U lowers the filled states of the shell that it acts on and raises the empty ones, so these figures depend on its size.", "The shares of the highest filled and the lowest empty state are means over any states that are degenerate with them. Those within 0.3 eV can differ, since a flatter band nearby can outweigh that state.", "The rest of the states lies in shells that aren't named, such as most elements' outer s, or in no orbital, as between the atoms. Most metals' empty p shells aren't projected on, so their neighbours' counts and shares take in part of that weight.", "The remaining notes are on the crystal's structure and ground state.", "In our tests on oxides, the gap in r²SCAN with a U missed measured ones by 0.5 eV on average, and was about as often too wide as too narrow.", "r²SCAN+U can choose the wrong magnetic order, or give one to a crystal that really has none."], "structure": {"origin_choice": 2, "cell": {"a": 8.634}, "sites": [["Mn", "8a", 0.125, 0.125, 0.125], ["Rh", "16d", 0.5, 0.5, 0.5], ["O", "32e", 0.2627, 0.2627, 0.2627]], "relaxed_in": "r²SCAN+U (U = 1.7 eV on Mn)", "starting_structure": "a calculated one from the Materials Project"}, "values": {"filled_shells": {"Mn 3d": {"electrons_per_atom": 5.2, "centre_eV": -3.21, "lower_mark_eV": -5.9, "upper_mark_eV": -1.5}, "Rh 4d": {"electrons_per_atom": 7.3, "centre_eV": -2.25, "lower_mark_eV": -6.4, "upper_mark_eV": -0.3}, "O 2p": {"electrons_per_atom": 5.0, "centre_eV": -4.82, "lower_mark_eV": -6.7, "upper_mark_eV": -1.4}}, "shares_within_0.3_eV_of_the_valence_band_top_percent": {"Rh 4d": 66, "O 2p": 27, "Mn 3d": 4, "the rest": 3}, "shares_within_0.3_eV_of_the_conduction_band_bottom_percent": {"Rh 4d": 55, "O 2p": 14, "Mn 3d": 6, "the rest": 26}, "shares_of_the_highest_filled_state_percent": {"Rh 4d": 61, "O 2p": 33, "Mn 3d": 4, "the rest": 1}, "shares_of_the_lowest_empty_state_percent": {"Rh 4d": 55, "O 2p": 11, "Mn 3d": 5, "the rest": 29}}, "ground_state": {"method": "r²SCAN+U", "program": "our DFT code", "energy_above_hull_meV_per_atom": 0, "magnetic_order": "antiferromagnetic"}, "run_times": {"this_property": ["Our DFT code, r²SCAN+U single point with density of states (14 atoms, 5×5×5 k-mesh, 11×11×11 k-mesh for the density of states, spin-polarised): 21 s on 16 vCPUs (AMD EPYC)."]}}